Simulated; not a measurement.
{"formula": "Nb2Be17", "space_group": "R-3m", "property": "surface energy and work function", "of": {"face": "(0 0 0 1)", "terminations": ["Be, with 3 Be at 0.61 Å beneath it as cut", "Nb2Be6, with Be at 1.06 Å beneath it as cut"]}, "method": {"name": "r²SCAN on a slab", "program": "dft", "known_error": "In our r²SCAN tests, work functions were 0.2 eV too low on average and up to 0.7 (37 faces of 16 crystals), and five elements' mean surface energies within 21% of measurement; compounds' are untested."}, "notes": ["The surface stress is rough: in our test on one face of a metal, it went from 0.8 to 1.9 N/m with the mesh and the thickness.", "The cut breaks 53.2 Be–Be (2.11 to 2.41 Å), 27.7 Nb–Be (2.59 to 2.82 Å) and 2.1 Nb–Nb (3.43 Å) bonds per nm², for the two new faces together.", "The slab's two sides differ, so its energy and stress are their means, and any pair of numbers is in the order of the terminations.", "The slab is bare and stoichiometric. A learned potential (PET-OMat) chose its cut and starting positions, from which r²SCAN relaxed it, with its middle held. A reconstruction may have been missed, and no other thickness was tried."], "values": {"mean_surface_energy_J_per_m2": 2.58, "work_function_eV": [5.0, 5.03], "mean_tensile_surface_stress_averaged_over_directions_N_per_m": 1.2, "outer_atoms_move_out_from_slab_middle_A": [{"Be": -0.12}, {"Nb": -0.19, "Be": 0.05}]}, "structure": {"cell": {"a": 7.368, "c": 10.727}, "sites": [["Nb", "6c", 0, 0, 0.34], ["Be", "6c", 0, 0, 0.0989], ["Be", "9d", 0.5, 0, 0.5], ["Be", "18f", 0.2943, 0, 0], ["Be", "18h", 0.1641, 0.8359, 0.489]], "relaxed_in": "r²SCAN", "starting_structure": "a calculated one from the Materials Project", "slab": {"atoms": 57, "thickness_A": 10.7, "surface_cell": {"a": 7.37, "b": 7.37, "gamma": 120.0}}}, "ground_state": {"method": "r²SCAN", "program": "dft", "energy_above_hull_meV_per_atom": 0, "magnetic_order": "none"}, "run_times": {"this_property": ["The learned potential PET-OMat, first guess at the structure, which DFT may not use (19 atoms): 10 s on 4 vCPUs (AMD EPYC).", "The learned potential PET-OMat, screening and relaxations of candidate slabs, 4 runs: from 37 s (at most 112 atoms, 1 face) to 2.4 min (at most 112 atoms, 10 faces) on 16 vCPUs, summing to 5.7 min.", "r²SCAN relaxation in a fixed cell, 4 runs (cell with vacuum): from 18 s (57 atoms, 25 k-points, 5 steps) to 58 s (76 atoms, 28 k-points, 7 steps) on 16 vCPUs (AMD EPYC), summing to 2.4 min.", "r²SCAN single point, 8 runs: from 13 s (57 atoms, 64 k-points, cell with vacuum) to 64 s (76 atoms, 50 k-points, cell with vacuum) on 16 vCPUs (AMD EPYC), summing to 3.8 min.", "Together these used 3.2 vCPU-hours.", "These runs were for 4 cuts of its faces together."]}}